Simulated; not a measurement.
{"material": "amorphous C₈₃H₁₇ at 1.867 g/cm³", "nominal_atomic_percent": {"C": 83.0, "H": 17.0}, "how_its_cells_were_made": "Learned potentials (NEPs) cooled 6 melts of about 115 atoms (starting temperature 4000 K) at 35 to 560 K/ps, at the stated density. Of several coolings of each, the amorphous one of lowest energy was annealed by the learned potential PET-MAD. The amorphous ones were 5 from NEP89. VASP, in r²SCAN+rVV10 without spin, then relaxed each glass's atoms at 0 K. Springs hindered gas molecules from forming while it was hot. The density is an input. So fast a quench leaves far more dangling bonds than a real film has, and the composition may really crystallise or unmix.", "remarks": ["Some of these results are doubtful; see the notes after them."], "cell": "Number 1 of 5. One cell's values scatter about the glass's.", "atoms_in_the_cell": {"C": 96, "H": 20}, "structure": {"method": "A learned potential's quench, last relaxed in r²SCAN+rVV10 by our DFT code.", "cubic_cell_side_angstrom": 10.143, "positions_angstrom": {"C": [[5.04, 2.86, 6.8], [8.5, 2.23, 2.97], [10.1, 8.1, 4.09], [8.76, 9.23, 5.74], [7.09, 2.62, 2.96], [6.8, 9.14, 3.25], [3.56, 8.33, 0.34], [9.95, 7.48, 2.79], [8.56, 7.56, 2.47], [6.0, 1.11, 9.54], [7.2, 6.63, 6.64], [6.57, 0.38, 6.47], [3.11, 0.61, 0.07], [2.18, 5.29, 1.07], [6.56, 7.04, 1.06], [7.73, 2.81, 9.61], [3.11, 8.43, 3.36], [1.97, 3.53, 8.96], [6.89, 4.2, 5.99], [6.29, 1.45, 2.84], [2.45, 5.45, 6.94], [1.03, 5.43, 6.87], [8.36, 5.82, 9.33], [8.58, 6.13, 6.81], [4.38, 9.0, 3.51], [6.65, 7.97, 6.6], [8.78, 8.44, 4.57], [3.08, 6.73, 6.9], [1.06, 5.34, 0.2], [9.07, 2.81, 10.08], [5.02, 2.13, 9.73], [0.43, 5.47, 5.62], [5.48, 7.63, 1.83], [2.95, 1.58, 7.22], [2.03, 6.43, 2.02], [3.96, 9.66, 0.41], [5.46, 3.45, 9.5], [1.9, 2.78, 3.68], [1.07, 4.63, 9.13], [3.02, 9.22, 6.91], [2.32, 8.11, 9.83], [7.1, 1.67, 6.17], [6.2, 5.99, 0.24], [5.07, 5.43, 6.8], [8.66, 4.93, 4.53], [8.52, 0.57, 9.63], [5.21, 7.98, 6.77], [0.09, 6.27, 0.73], [1.7, 0.29, 10.1], [2.4, 0.42, 4.11], [2.99, 4.15, 0.96], [9.57, 1.53, 10.12], [9.21, 5.67, 5.63], [7.08, 5.27, 9.57], [2.25, 0.35, 6.98], [6.38, 2.88, 6.33], [7.32, 1.46, 9.51], [4.12, 7.45, 1.4], [7.99, 7.11, 1.28], [8.89, 6.47, 0.34], [0.09, 9.6, 5.9], [9.72, 4.32, 3.79], [2.81, 3.2, 10.05], [0.83, 4.7, 4.45], [6.61, 3.67, 3.7], [2.24, 2.97, 7.5], [9.67, 3.09, 3.08], [0.31, 5.23, 8.03], [4.48, 6.73, 6.86], [0.79, 2.5, 2.79], [2.75, 1.69, 4.12], [7.9, 8.26, 3.52], [5.13, 0.35, 6.76], [0.79, 0.28, 6.79], [9.12, 5.7, 8.06], [1.39, 9.12, 9.71], [2.01, 3.99, 4.35], [0.72, 1.21, 0.52], [7.41, 4.34, 4.67], [7.14, 0.36, 3.06], [3.64, 1.93, 10.03], [5.55, 8.54, 2.9], [2.1, 9.27, 4.13], [3.03, 7.33, 2.42], [4.41, 4.15, 6.89], [0.63, 6.8, 1.93], [1.19, 1.66, 1.74], [6.77, 3.85, 9.41], [3.04, 4.2, 7.02], [7.36, 9.28, 6.37], [0.83, 8.88, 4.77], [8.51, 0.86, 3.06], [4.47, 9.23, 6.83], [4.37, 1.59, 6.96], [6.43, 5.44, 6.57], [2.39, 7.96, 6.96]], "H": [[8.36, 9.89, 0.2], [8.76, 0.09, 8.67], [4.88, 9.9, 0.93], [5.74, 0.07, 9.43], [0.38, 8.86, 9.43], [3.77, 3.96, 1.69], [3.57, 2.01, 4.76], [5.21, 1.45, 2.88], [1.27, 2.96, 6.98], [4.7, 4.21, 9.44], [2.19, 1.29, 1.93], [0.2, 0.98, 7.38], [9.6, 3.67, 0.29], [5.19, 5.61, 0.37], [1.31, 7.93, 7.07], [5.53, 3.73, 3.87], [8.13, 1.73, 5.83], [2.04, 7.11, 9.56], [9.4, 0.25, 3.13], [4.51, 9.76, 4.26]]}}, "density": {"method": "It's an input.", "g_per_cm3": 1.87}, "pressure": {"method": "The static pressure at that density, in r²SCAN+rVV10 by our DFT code.", "known_error": "It was within 1.5 GPa of VASP's in 19 films. It depends on the quench, and isn't a prediction of a deposited film's stress.", "gpa": -1.1}, "thermal_conductivity": {"method": "Calculated by the harmonic theory of Allen and Feldman, in r²SCAN+rVV10 without spin, by our plane-wave PAW DFT code. That relaxed the cell's atoms again at its volume, to 0.003 eV/Å, and found its force constants by perturbation theory, at 500 eV and the k-point (¼, ¼, ¼). They were interpolated to 4×4×4 wavevectors. The long-ranged forces of the Born charges are left out in this cell, where the filled and empty levels at that k-point, which may be a defect's, lie within 0.5 eV, and the levels there are smeared by 0.05 eV. A mode's diffusivity sums its couplings to the others by the heat flux, and we gave that sum's delta function a Gaussian's standard deviation of 2.5 meV, which is four spacings of the lower half of the modes. The modes have Bose–Einstein statistics, and the structure is frozen at every temperature. Anharmonicity, the long free paths of sound waves, any electrons' heat and a film's interfaces are left out.", "known_error": "It failed its check, and can read far too low. For 17 films of silicon nitride, silicon and carbon at room temperature, it gave a median 0.7 of the measured value, and 0.4 to 1.0 for eight in ten. It told them apart no better than one constant does. Hydrogenated silicon came out at a third of the measured value, and a bulk diamond-like carbon at under a tenth. Three carbon films read 0.8 to 1.5 at room temperature, and 0.4 to 0.9 at 100 K.", "cautions": ["Some of these results are doubtful; see the notes after them."], "at_300_k_w_per_m_k": 1.36, "along_x_y_and_z_at_300_k_w_per_m_k": [1.67, 1.77, 0.652], "by_temperature_w_per_m_k": {"100 K": 0.408, "150 K": 0.678, "200 K": 0.936, "250 K": 1.17, "300 K": 1.36, "400 K": 1.67, "500 K": 1.88, "600 K": 2.03}, "notes_on_the_results": {"cautions": ["In this cell, halving or doubling the Gaussian changes the value at 100 K by 11%."]}}, "notes_on_the_results": {"remarks": ["1 of the 6 melts ended with crystallites or stacked layers, and is left out."]}, "run_times": ["r²SCAN+rVV10 relaxation, perturbation theory and Allen–Feldman sums in our DFT code (116 atoms): 544 s on 16 vCPUs (AMD EPYC)."]}